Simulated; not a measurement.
{"formula": "SrGe2", "space_group": "P-3m1", "property": "the band gap in the modified Becke–Johnson potential, a semilocal stand-in for a hybrid", "method": {"name": "the mBJ potential, starting from the crystal as relaxed in r²SCAN", "program": "VASP 6.6.1", "run_in": "mBJ", "in_general": "Tran and Blaha's potential (2009) is made for gaps. It is self-consistent on the ground state's structure and magnetic order, without spin–orbit coupling. In our tests against measured gaps, it erred by 0.2 eV without bias for 29 common s–p semiconductors, where r²SCAN was 0.55 too low. mBJ averaged 0.7 too low for wide-gap insulators, 0.4 for empty d shells and 1.3 for copper(I). Open d shells can be far off. VASP gives the potential and its levels, and our own scripts find the band edges.", "caveats": ["The authors of mBJ fitted its two parameters to the measured band gaps of 23 solids, and this crystal may have been among them."]}, "values": {"band_gap_in_mBJ_in_eV": 0, "excess_of_the_least_direct_gap_over_the_band_gap_in_mBJ_in_eV": null}, "structure": {"cell": {"a": 4.124, "c": 5.166}, "sites": [["Sr", "1a", 0, 0, 0], ["Ge", "2d", "1/3", "2/3", 0.4046]], "relaxed_in": "r²SCAN", "starting_structure": "a measured one from the Crystallography Open Database"}, "notes_on_the_results": {"notes": ["Band gap in mBJ, by VASP, on the structure that r²SCAN gave: none, as the valence and conduction bands overlap, by at least 0.35 eV. The valence bands' top is at a point near k = (0.05, 0.05, 0.5), and the conduction bands' bottom at M. The bands cross or nearly do, for instance at a point near k = (0.05, 0.05, 0.5). Here k is in the reciprocal axes of the conventional cell.", "The potential's strength c, which follows from the cell's mean of |∇ρ|/ρ, is 1.17. Becke and Johnson's own potential has c = 1.", "Band gap in r²SCAN itself, by our DFT code in the ground state: none, as the valence and conduction bands overlap, by at least 0.37 eV. The valence bands' top is at a point near k = (0.05, 0.05, 0.5), and the conduction bands' bottom at M. The bands cross or nearly do, for instance at a point near k = (0.05, 0.05, 0.5)."]}, "run_times": {"this_calculation": ["VASP, mBJ ground state and band-edge search (3 atoms, 288 k-points): 1.9 min on 16 vCPUs (AMD EPYC)."]}}